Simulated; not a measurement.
{"step": "Sc(CH3CH(CH2)CH3)Br2* → Sc(CH3C(CH2)CH3)Br2* + H*", "abbreviations": {"CH3CH(CH2)CH3": "isobutyl, C4H9"}, "face": "Al₃Sc(111)", "about": "Part of a network of reactions for the thermal atomic layer deposition of Al3Sc on itself. The slab was cut from the crystal at rev-vdW-DF2's lattice (a = 4.094 Å), and is 7.3 Å thick, with its lowest 50% of atoms held and Al and Sc outermost. In rev-vdW-DF2 it had the lowest surface energy of 9 endings of 5 low-index faces that aren't polar, each in its smallest cell, at chemical potentials midway between those of the film's equilibria with its two neighbouring solids. In rev-vdW-DF2's tests of this slab with Cl, CO and an adatom, a finer k-mesh than the energies' moved an energy of adsorption by up to 0.03 eV (2.3%), a wider cell (where the site was the same) by 0.04 eV (2.8%), and more held layers by 0.11 eV (7.6%), where the percentages are of those energies' mean size.", "method": "Plane-wave PAW DFT in our DFT code. rev-vdW-DF2 made the structures and vibrations, from starts that learned potentials proposed, and r²SCAN+rVV10, optB88-vdW and RPBE are single points on those structures. optB88-vdW is close kin to rev-vdW-DF2, so their agreement shows little, and RPBE has no dispersion, so it binds large fragments too weakly. A star marks what is adsorbed. Each fragment is alone in its cell on a clean face, where a film that grows is crowded and rough. Energies are electronic, with no zero-point energy unless they say so. The slab is Al48Sc16, with its lowest 32 atoms held, in a cell of 1.16 nm² by 25 Å, with a dipole correction. Its k-mesh is 2×2 shifted for structures and 3×3 shifted for energies, which are extrapolated from a Gaussian smearing of 0.2 eV. Each energy had a search for lower electronic states. rev-vdW-DF2's also tested for a magnet, and the other methods have spin only where it found one. Wavenumbers are with the slab held still, so by the reduced mass the stretch of a bond to one of its atoms is too low, by up to about half where that atom is much the lighter. Reactants and products are each at their lowest found, and apart, from runs that aren't among those timed here. Atoms count as bonded within 1.22 times the sum of their covalent radii plus 0.1 Å, and hollows of different stacking aren't told apart.", "search": "The learned potential PET-MAD began 18 scans and 40 guesses with the bonds half made, and refined the lowest, which it also tried at 24 other places. Another learned potential climbed from 32 copies of the lowest tops. DFT tried 3 of the lowest paths, and a lower one may exist. Moves between sites and conformers are taken to be faster than the step. One calculator jumped between all these structures, which is the likely cause of any warning on its trajectory's energy.", "known_errors": ["Against 15 barriers of small molecules on Ru, Rh, Ir and NiAl, derived from measurements (three are those of functionals that match molecular beams, one of them RPBE), the mean absolute error was 0.41 eV (46% of the mean size) in rev-vdW-DF2, 0.50 (55%) in r²SCAN+rVV10, 0.35 (39%) in optB88-vdW and 0.16 (18%) in RPBE. On average rev-vdW-DF2 put the 7 from the gas 0.56 eV (77%) too low, the 5 splittings on the surface 0.29 eV (31%) too low and the 3 recombinations 0.28 eV (22%) too high. In rev-vdW-DF2, 29 differences between them of over 0.2 eV (0.87 on average) were 58% off, and 86% had the right sign. So rev-vdW-DF2 missed our pass mark (0.2 eV and 25%, with differences under 50% off and 85% right in sign). RPBE met it. Trends between faces are barely tested. No measured case had a halogen, a precursor or a large ligand, or was on Mo or a silicide.", "In all 26 whole reactions that were checked against tabulated enthalpies (of metal halides, carbonyls and RuO₄), all four methods put the way from the gaseous precursor to the film too far uphill, by a mean 1.6 to 1.9 eV a molecule (47% to 57% of the mean size). Their spread doesn't show this error, and how it's shared among the steps is unknown.", "A random 162 steps were searched again on PET-MAD alone, about three times as hard and from another seed. In rev-vdW-DF2 its top was over 0.1 eV lower (about 14% of a typical barrier) in 24, and that much higher in 11. Only 10 of the lower ones were converged saddles that lead to the products, and those were at most 0.5 eV lower.", "As a test of the program alone, VASP made r²SCAN+rVV10 single points on the same structures for 1099 steps of smaller fragments without spin. Its barriers differed from our DFT code's by a mean 0.004 eV (0.6% of their mean size), and by at most 0.03."], "outcome": "The top is a saddle that was converged on DFT's forces, with a negative curvature along its mode. DFT relaxations from its two sides gave the structures before and after it. Those could stop at 0.05 eV/Å, so either may be a shelf and no true minimum.", "top_above_the_reactants_eV": {"rev-vdW-DF2": 0.56, "r²SCAN+rVV10": 0.62, "optB88-vdW": 0.58, "RPBE": 0.7, "range": "0.14 eV, 23% of their mean size (0.06 eV without RPBE)"}, "reaction_energy_eV": {"rev-vdW-DF2": -0.07, "r²SCAN+rVV10": -0.1, "optB88-vdW": -0.07, "RPBE": -0.06, "range": "0.04 eV, of values near zero (0.03 eV without RPBE)", "signs": "agree"}, "rates": {"about": "By transition-state theory, at kT/h over the highest in free energy of the top and the two sides, with no tunnelling, diffusion or count of equivalent paths. Where two fragments meet, a constant is per site, and is to be multiplied by both coverages. The adsorbate's atoms vibrate harmonically on a rigid slab, with imaginary modes and those under 50 cm⁻¹ raised to that, which understates the entropy of what is loosely bound.", "°C": [200, 300, 400], "forward": {"rev-vdW-DF2_zero_point_change_to_the_top_eV": -0.15, "rev-vdW-DF2_prefactor_over_the_top_at_300_°C_per_s": "4.7e+12", "log10_rate_constant_per_s": {"rev-vdW-DF2": [8.2, 9.1, 9.7], "r²SCAN+rVV10": [7.6, 8.6, 9.2], "optB88-vdW": [8.0, 8.9, 9.5], "RPBE": [6.8, 7.9, 8.7], "range": [1.4, 1.2, 1.0], "range_without_RPBE": [0.6, 0.5, 0.5]}}, "backward": {"rev-vdW-DF2_zero_point_change_to_the_top_eV": -0.02, "rev-vdW-DF2_prefactor_over_the_top_at_300_°C_per_s": "2.3e+12", "log10_rate_constant_per_s": {"rev-vdW-DF2": [5.9, 7.0, 7.8], "r²SCAN+rVV10": [4.9, 6.2, 7.2], "optB88-vdW": [5.6, 6.8, 7.6], "RPBE": [4.5, 5.9, 6.8], "range": [1.4, 1.1, 1.0], "range_without_RPBE": [1.0, 0.8, 0.6]}}}, "in_rev-vdW-DF2": {"apart": {"Sc(CH3CH(CH2)CH3)Br2*": "Sc to 3 Al and 1 Sc; Br to 1 Sc (×2); C to 1 Sc; H to 1 Sc", "Sc(CH3C(CH2)CH3)Br2*": "Sc to 3 Al; Br to 1 Sc (×2)", "H*": "H to 2 Al and 1 Sc"}, "along_the_path": {"before": {"eV_against_the_top_on_the_structures_mesh": -0.35, "parting_C7–H8_Å": 1.16, "bonded": "Sc to 3 Al; Br to 1 Sc (×2)"}, "top": {"eV_against_the_top_on_the_structures_mesh": 0.0, "parting_C7–H8_Å": 1.68, "bonded": "Sc to 3 Al; Br to 1 Sc (×2); H to 1 Al"}, "after": {"eV_against_the_top_on_the_structures_mesh": -0.28, "parting_C7–H8_Å": 2.71, "bonded": "Sc to 3 Al; Br to 1 Sc (×2); H to 1 Al and 1 Sc"}}, "at_the_top": {"bonds_to_the_slab_Å": {"Sc1–Al(s)": [2.82, 2.91, 3.03], "Br2–Sc(s)": [2.78], "Br3–Sc(s)": [2.74], "H8–Al(s)": [1.95]}, "own_bonds_Å": {"Sc1–Br2": 2.63, "Sc1–Br3": 2.67, "Sc1–C4": 2.32, "Sc1–C7": 2.62, "C4–C7": 1.41, "Sc1–H8": 1.95, "C7–C9": 1.51, "C7–C13": 1.51}, "bader_charge_e": -0.6, "bader_charges_e": {"Sc1": 1.54, "Br2": -0.69, "Br3": -0.7, "C4": -0.29, "C7": -0.04, "C9": -0.02, "C13": 0.03}, "work_function_eV": {"clean": 4.43, "with_it": 4.14}, "d_band_centre_of_the_bonded_atoms_when_clean_eV": 1.95, "largest_move_of_a_slab_atom_Å": 0.32, "wavenumbers_cm-1": "637i 30 38 47 66 74 83 98 101 108 138 165 192 222 230 241 258 378 386 404 554 608 741 771 828 919 949 992 1022 1071 1244 1308 1317 1351 1364 1409 1419 1432 1465 1475 2811 2916 2922 2967 2973 3003 3023 3093", "structure_Å": "Sc1 0.00 0.00 2.19; Br2 -0.24 -2.57 2.69; Br3 -2.23 1.37 2.74; C4 1.10 0.82 4.06; H5 0.82 1.88 4.08; H6 0.66 0.18 4.82; C7 2.28 0.42 3.40; H8 1.91 -0.19 1.88; C9 3.17 1.52 2.85; H10 2.59 2.35 2.43; H11 3.89 1.11 2.10; H12 3.80 1.93 3.66; C13 3.01 -0.82 3.85; H14 2.32 -1.61 4.17; H15 3.66 -0.57 4.71; H16 3.65 -1.23 3.05; Al(s) 0.33 1.94 -0.12; Al(s) 1.79 -0.61 -0.02; Al(s) -1.11 -0.57 -0.34; Sc(s) 0.26 -3.07 0.00; Sc(s) -2.56 1.86 0.07"}}, "run_times": ["a search for a fragment's poses with the learned potential PET-MAD (80 atoms): 831 s on 16 vCPUs (Intel Xeon).", "a search for a step's saddles with the learned potential PET-MAD (80 atoms): 1,118 s on 16 vCPUs (Intel Xeon).", "rev-vdW-DF2 search for a saddle and its ends in our DFT code, with the learned potential PET-MAD choosing the steps, 2 runs (80 atoms): 306 to 328 s each on 16 vCPUs (AMD EPYC).", "rev-vdW-DF2 relaxation of a slab in our DFT code (64 atoms): 17 s on 16 vCPUs (AMD EPYC).", "rev-vdW-DF2 single point on a slab in our DFT code, with a search for lower electronic states, 3 runs (64 to 80 atoms): 14 to 275 s each on 16 vCPUs (AMD EPYC, Intel Xeon).", "r²SCAN+rVV10 single point on a slab in our DFT code, with a search for lower electronic states, 2 runs (64 to 80 atoms): 59 to 211 s each on 16 vCPUs (AMD EPYC, Intel Xeon).", "optB88-vdW single point on a slab in our DFT code, with a search for lower electronic states, 2 runs (64 to 80 atoms): 23 to 90 s each on 16 vCPUs (AMD EPYC, Intel Xeon).", "RPBE single point on a slab in our DFT code, with a search for lower electronic states, 2 runs (64 to 80 atoms): 12 to 35 s each on 16 vCPUs (AMD EPYC).", "searches for saddles and their ends with a learned potential, and not DFT (80 atoms): 21 s on one shared H100.", "rev-vdW-DF2 force constants of an adsorbate by finite differences in our DFT code, 3 runs (80 atoms): 836 to 1,031 s each on 16 vCPUs (Intel Xeon)."]}